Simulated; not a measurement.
{"formula": "BaMgS2", "space_group": "Cmcm", "property": "electric field gradients and quadrupole couplings", "method": {"name": "r²SCAN+rVV10", "program": "dft", "known_error": "In our tests on 74 crystals, 83 quadrupole couplings of various elements lay typically 10% from the measured ones, and within 25% four times in five, though small ones can be far off."}, "notes": ["The gradients are for atoms at rest. Vzz is the tensor's principal value of largest size. A coupling is the size of eQVzz/h, for the isotope's tabulated quadrupole moment Q (Stone, IAEA, INDC(NDS)-0833, 2021). A site's number counts its element's sites in the structure's order.", "The remaining notes are on the crystal's structure and ground state.", "The gap in r²SCAN+rVV10 is typically 20 to 30% too narrow, by our tests."], "structure": {"cell": {"a": 4.136, "b": 14.124, "c": 7.123}, "sites": [["Ba", "4c", 0, 0.3798, 0.25], ["Mg", "4c", 0, 0.1153, 0.25], ["S", "4a", 0, 0, 0], ["S", "4c", 0, 0.7077, 0.25]], "relaxed_in": "r²SCAN+rVV10", "starting_structure": "a calculated one, made by putting other elements into a structure from the Materials Project or the Crystallography Open Database and relaxing it with the learned potential PET-OMat"}, "values": {"sites": {"Ba": {"Vzz_1e21_V_per_m2": 4.05, "asymmetry": 0.4, "isotope": "137Ba", "quadrupole_coupling_size_MHz": 23.1, "highest_NQR_line_MHz": 11.9}, "Mg": {"Vzz_1e21_V_per_m2": 0.71, "asymmetry": 0.43, "Vzz_axis": "along c", "isotope": "25Mg", "quadrupole_coupling_size_MHz": 3.43, "highest_NQR_line_MHz": 0.995}, "S1": {"Vzz_1e21_V_per_m2": 3.09, "asymmetry": 0.16, "isotope": "33S", "quadrupole_coupling_size_MHz": 5.19, "highest_NQR_line_MHz": 2.61}, "S2": {"Vzz_1e21_V_per_m2": 2.64, "asymmetry": 0.09, "isotope": "33S", "quadrupole_coupling_size_MHz": 4.43, "highest_NQR_line_MHz": 2.22}}}, "ground_state": {"method": "r²SCAN+rVV10", "program": "dft", "energy_above_hull_meV_per_atom": 23, "magnetic_order": "none"}, "notes_on_the_results": {"notes": ["The remaining notes are on the crystal's structure and ground state.", "Another structure of this formula, one from OQMD in space group Pmmn, lies 5 meV per atom below the crystal."]}, "run_times": {"this_property": ["r²SCAN+rVV10 single point with electric field gradients (8 atoms, 192 k-points): 12 s on 4 vCPUs (AMD EPYC)."]}}